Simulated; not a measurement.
{"property": "binding of a point defect to a dislocation", "host": "Si", "host_structure": "diamond-cubic", "dislocation": "90° Shockley partial", "burgers_vector": "1/6⟨112⟩, 2.22 Å long", "line": "⟨110⟩", "glide_plane": "{111}", "form": "glide set, with the double-period reconstruction", "defect": "Au in place of Si", "series": ["Substitutes for Si, and its vacancy, at the 90° Shockley partial (double period) in Si, by defect", "Au in place of Si at the dislocations of Si, by dislocation", "Substitutional Au at the 90° Shockley partial (double period) in diamond-cubic elements, by host"], "definition": "The defect's energy in the perfect crystal less that at its best place found at the core, each over the same cell without it, so that a positive value means attraction. The defect is defined by the atoms added and removed, and may take any shape. The main value has the Fermi level at the middle of each method's own gap, and on each side the charge that HSE06 makes stable there, among those found. The cores' own bands keep their filling.", "cell": "A periodic cell of 576 atoms, 15.4 Å long along the line, has two straight dislocations of opposite sign, joined by a ribbon of intrinsic stacking fault. Each lies 19 Å from the nearest other, and the cell was strained to cancel its mean stress, except along the line. One dislocation takes the defect.", "method": "Plane-wave PAW DFT in our DFT code, at 0 K, with no vibrations or spin–orbit coupling. Every run has a cutoff of 330 eV (the middle of its fade, and below the program's default for many elements) and Gaussian smearing of 0.01 eV. r²SCAN relaxed the structures, at its own lattice. The values in HSE06 and a dielectric-dependent r²SCAN hybrid (8.5% exact exchange, which is 1/ε∞ in r²SCAN) are single points on those. Each supercell's energy follows our DFT code's search for lower electronic states, magnetic ones included. The reference is a perfect supercell of 576 atoms with the same length along the line. Forces are under 0.02 eV/Å, at the k-point (¼, ¼, ¼). Charged cells have Kumagai and Oba's correction, with r²SCAN's static permittivity (a mean of 11.7), and the two cells are aligned by the potential at the atoms farthest from the cores. A charge counts only where our own test finds its carriers bound to the defect, and not spread through the cell or along a core. A carrier that only a hybrid's own relaxation would trap is missed.", "search": "At the core the learned potential PET-MAD made 79 relaxations, from unlike sites and from random leaps. At each charge of the main search another learned potential relaxed 59 starts. DFT relaxed 21 structures: the lowest of those and some sites picked for their strain or bonding, and at other charges its own lowest and some with a bond opened. The perfect crystal was searched likewise, with 11 in DFT.", "known_errors": "This kind of calculation missed its small check against measurements. In Si, r²SCAN binds neutral O 44% and neutral B 90% more strongly than measured, and neutral Au 53% more weakly, though measurements average over sites. A weaker check of sites, mostly against images of nitride alloys, passed with 9 of 10: in eight cases in GaN, AlN and diamond (four from one experiment) r²SCAN puts the solute on the observed side of the core, as its size alone would, and in GaN it picks the dislocation that gathers more Al, but not the one that gathers more Mg. Binding energies in other hosts, and the charge levels, are unchecked. In 15 repeats, a cell with 1.8 times the atoms changed r²SCAN's binding by 0.025 eV (3%) on average, and by up to 0.08 eV (20%) for a charged dopant in GaAs. In 5, a longer line changed it by 0.016 eV (1%) on average. In 29 random cases, two searches from different seeds, one twice as wide and neither with exchanges of atoms, gave main values within 0.05 eV in 25. For a vacancy and an interstitial in SiC they differed by 0.6 and 0.7 eV (19 and 66%). In 6 cases the energy at some charge differed by over 0.1 eV, so the other charges and the levels are less sure. On 67 bindings in 14 semiconductors, r²SCAN in VASP differed by 0.024 eV (2%) on average, and at most by 0.18 eV (43%), for Cu in InP. That leaves out five in which VASP ended in another spin state, and those in which it gave no value. In 58 tests of r²SCAN, PBEsol and RPBE on small cells, these settings gave forces within 0.5% of those at 600 eV with the default cores.", "doubts": ["Some of these results are doubtful; see the notes after them."], "charge": {"at_the_core": -1, "in_the_perfect_crystal": 0}, "binding_energy_eV": {"r²SCAN": 1.35, "HSE06": 1.46, "dielectric-dependent r²SCAN hybrid": 1.39}, "agreement": "All find attraction. They span 0.11 eV, or 8% of their mean size.", "by_charge": {"+3": {"r²SCAN at the core": "leaves holes in a band", "r²SCAN in the perfect crystal": "4 Si at 2.43–2.44 Å, 0.0 μB, and metastable, as freeing carriers to a band gains 0.34 eV"}, "+2": {"r²SCAN at the core": "not calculated", "r²SCAN in the perfect crystal": "4 Si at 2.43–2.44 Å, 1.0 μB, and metastable, as freeing carriers to a band gains 0.12 eV"}, "+1": {"r²SCAN at the core": "4 Si at 2.42–2.47 Å, 0.0 μB", "r²SCAN in the perfect crystal": "4 Si at 2.42 Å, 0.0 μB", "binding_eV": {"r²SCAN": 1.01, "HSE06": 1.1}}, "0": {"r²SCAN at the core": "4 Si at 2.37–2.46 Å, 1.0 μB", "r²SCAN in the perfect crystal": "4 Si at 2.42 Å, 3.0 μB", "binding_eV": {"r²SCAN": 1.1, "HSE06": 1.17}}, "−1": {"r²SCAN at the core": "4 Si at 2.37–2.43 Å, 0.0 μB", "r²SCAN in the perfect crystal": "4 Si at 2.39 Å, 0.0 μB", "binding_eV": {"r²SCAN": 1.46, "HSE06": 1.55}}, "−2": {"r²SCAN at the core": "not calculated", "r²SCAN in the perfect crystal": "4 Si at 2.37 Å, 1.0 μB, and metastable, as freeing carriers to a band gains 0.17 eV"}}, "charge_levels": {"about": "Transitions between the charges that count, in eV above the perfect crystal's valence edge, so with no shallow, hydrogen-like ones. HSE06 has only the charges that r²SCAN makes stable in or near its gap, at the core or in the crystal. The core's are given only within the window in which the clean core stays neutral, as judged by the clean array's bands and by opening a bond to trap two carriers.", "r²SCAN": {"crystal's_gap": 0.77, "in_the_perfect_crystal": {"+1/0": 0.14, "0/−1": 0.5}, "window": [0.07, 0.59], "at_the_core": {"0/−1": 0.14}, "binding_eV_with_the_Fermi_level_at_the_window's_ends": [1.03, 1.46]}, "HSE06": {"crystal's_gap": 1.15, "in_the_perfect_crystal": {"+1/0": 0.26, "0/−1": 0.67}, "window": [0.09, 0.97], "at_the_core": {"+1/0": 0.2, "0/−1": 0.28}, "binding_eV_with_the_Fermi_level_at_the_window's_ends": [1.1, 1.55]}}, "by_place": {"about": "r²SCAN's binding at each unlike place that it relaxed, with the charge −1 there and in the perfect crystal.", "columns": ["x from the core's middle (Å)", "y", "the clean site's volume (% over the crystal's)", "nearest atoms", "binding (eV)"], "rows": [[0.7, 0.6, 2.3, "4 Si at 2.37–2.43 Å", 1.46], [-0.6, 0.5, 2.2, "4 Si at 2.36–2.43 Å", 1.41], [0.1, 2.8, 6.6, "4 Si at 2.40–2.43 Å", 1.14], [2.8, -0.4, 2.6, "4 Si at 2.39–2.42 Å", 1.13], [0.6, -0.3, 0.0, "4 Si at 2.36–2.48 Å", 1.01], [-0.6, -0.4, 0.8, "4 Si at 2.36–2.48 Å", 0.95], [10.0, 10.0, 0.1, "4 Si at 2.39 Å", 0.04, "between the dislocations"], [-2.2, -3.7, -5.9, "4 Si at 2.35–2.37 Å", -0.08]]}, "structures_in_r²SCAN": {"about": "Of the main states. Atoms are given in Å from the guest, with z along the line, and at the core y normal to {111}. The crystal's nearest neighbours are 2.36 Å apart. A Löwdin charge depends on its basis, and suits only a comparison of the two places.", "clean_core": {"period_ang": 7.7, "in_7.70_ang_of_line": {"rings_of_3_4_5_or_7_atoms": {"5": 4, "7": 8}, "atoms_without_their_four_usual_neighbours": {}}, "shortest_and_longest_bonds_ang": {"Si–Si": [2.31, 2.46]}, "least_and_greatest_bond_angle_deg": [94, 134]}, "at_the_core": {"ang_from_the_core's_middle": 0.9, "side": "away from the extra half-plane (stretched)", "clean_site's_Voronoi_volume_percent_over_the_crystal's": 2.3, "clean_site's_neighbours": {"Si": 4}, "electron's_potential_energy_at_the_clean_site_over_the_far_atoms'_eV": -0.11, "nearest_atoms": "4 Si at 2.37–2.43 Å", "ang_off_its_site": 0.07, "host_atoms_that_moved_over_0.3_bonds": 0, "Lowdin_charge_e": 0.72, "moment_added_to_the_cell_muB": 0.0, "charge_correction_eV": 0.06, "atoms": ["Au 0.00 0.00 0.00", "Si -1.16 -0.94 -1.84", "Si -0.79 2.24 -0.33", "Si 2.13 -1.04 -0.47", "Si 0.04 -0.93 2.24", "Si 1.52 3.00 -0.42", "Si 3.26 -0.12 1.38", "Si -3.39 -0.99 -0.71", "Si -0.58 -3.18 1.65", "Si 2.74 2.22 1.48", "Si 2.98 -0.15 -2.47", "Si -1.94 3.07 1.54", "Si -0.69 -3.24 -2.23", "Si 2.19 -1.05 3.23", "Si -1.38 -0.08 3.85", "Si 0.36 -4.07 -0.32", "Si 2.55 -3.33 -0.43", "Si 2.71 2.23 -2.36", "Si -0.86 2.23 3.50"]}, "in_the_perfect_crystal": {"nearest_atoms": "4 Si at 2.42 Å", "ang_off_its_site": 0.0, "host_atoms_that_moved_over_0.3_bonds": 0, "Lowdin_charge_e": 0.69, "moment_added_to_the_cell_muB": 3.0, "guest's_Hirshfeld_moment_muB": 0.56, "relaxation_volume_from_the_cell's_pressure_ang3": 3.2, "atoms": ["Au 0.00 0.00 0.00", "Si 1.14 -0.81 1.97", "Si 0.00 2.42 0.00", "Si 1.14 -0.81 -1.98", "Si -2.28 -0.81 0.00", "Si 0.00 0.00 3.85", "Si 0.00 0.00 -3.86", "Si -1.11 3.15 1.93", "Si 2.23 3.15 0.00", "Si -3.34 0.00 1.93", "Si 3.34 0.00 -1.93", "Si 3.34 0.00 1.93", "Si -2.23 -3.15 0.00", "Si 1.12 -3.15 1.93", "Si -1.11 3.15 -1.93", "Si -3.34 0.00 -1.93", "Si 1.12 -3.15 -1.93"]}}, "notes_on_the_results": {"doubts": ["Neutral Au's strongest r²SCAN binding at the two partials' lowest forms is 53% below the measured 2.7 eV."]}, "run_times": ["r²SCAN relaxation of the host alone in the dipole's cell, with a search for lower electronic states, in our DFT code (576 atoms): 339 s on 32 vCPUs (AMD EPYC).", "a search of a defect's sites and shapes, with the learned potential PET-MAD, 2 runs (576 atoms): 177 to 183 s each on 16 vCPUs (AMD EPYC, Intel Xeon).", "r²SCAN relaxation of the defect in the dipole's cell, with a search for lower electronic states, in our DFT code, 18 runs (576 atoms): 426 to 3,745 s each on 32 vCPUs (AMD EPYC, Intel Xeon).", "relaxations with a learned potential, and not DFT, 10 runs (576 atoms): 6 to 13 s each on one shared H100.", "r²SCAN relaxation of the defect in the dipole's cell, with a search for lower electronic states, in our DFT code, 3 runs (576 atoms): 43 to 46 s each on one H100.", "HSE06 single point of the defect in the dipole's cell, with a search for lower electronic states, in our DFT code, 3 runs (576 atoms): 51 to 54 s each on one H200.", "HSE06 single point of the host alone in the dipole's cell, with a search for lower electronic states, in our DFT code (576 atoms): 44 s on one H200.", "r²SCAN relaxation of carriers that the clean core traps, in the dipole's cell, with a search for lower electronic states, in our DFT code, 2 runs (576 atoms): 328 to 339 s each on 32 vCPUs (AMD EPYC).", "dielectric-dependent r²SCAN hybrid single point of the defect in the dipole's cell, with a search for lower electronic states, in our DFT code (576 atoms): 73 s on one H200.", "dielectric-dependent r²SCAN hybrid single point of the host alone in the dipole's cell, with a search for lower electronic states, in our DFT code (576 atoms): 54 s on one H200.", "r²SCAN relaxation of the host alone in the perfect supercell, with a search for lower electronic states, in our DFT code (576 atoms): 321 s on 32 vCPUs (AMD EPYC).", "r²SCAN relaxation of the defect in the perfect supercell, with a search for lower electronic states, in our DFT code, 9 runs (576 atoms): 715 to 1,424 s each on 32 vCPUs (AMD EPYC).", "r²SCAN relaxation of the defect in the perfect supercell, with a search for lower electronic states, in our DFT code, 2 runs (576 atoms): 53 to 56 s each on one H100.", "HSE06 single point of the defect in the perfect supercell, with a search for lower electronic states, in our DFT code, 3 runs (576 atoms): 54 to 78 s each on one H100.", "HSE06 single point of the host alone in the perfect supercell, with a search for lower electronic states, in our DFT code (576 atoms): 47 s on one H100.", "HSE06 single point of the defect in the perfect supercell, with a search for lower electronic states, in our DFT code, 3 runs (576 atoms): 53 to 64 s each on one H200.", "dielectric-dependent r²SCAN hybrid single point of the defect in the perfect supercell, with a search for lower electronic states, in our DFT code (576 atoms): 96 s on one H200.", "dielectric-dependent r²SCAN hybrid single point of the host alone in the perfect supercell, with a search for lower electronic states, in our DFT code (576 atoms): 56 s on one H200."]}